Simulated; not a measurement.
{"material": "amorphous Ta₀.₉La₀.₁O₂.₄ on GaSb", "family": "amorphous insulators on silicon, germanium and other cubic channels", "design": {"channel": "GaSb", "host": "Ta", "guest": "La", "share": 0.1, "nitrogen": 0}, "what": "one periodic stack of amorphous Ta₀.₉La₀.₁O₂.₄ and GaSb(001), with two interfaces", "formula": "Ga48La4Ta38O113Sb40", "method": "A stack is periodic, with two abrupt interfaces on GaSb(001), and has no native oxide, interlayer, hydrogen or fixed charge. Both of the channel's faces end in Ga. The insulator has just enough extra anions to take the electrons of the faces' cut bonds. The insulator was melted and quenched between the faces by the learned potential PET-MAD, with every mass set to 25 u, under restraints that keep the channel whole, its back bonds free of anions, the anions apart and the film unpolarised. Then r²SCAN relaxed it for up to about eight steps at one k-point, with the channel's inner planes held, and lined up the two sides by the potentials at their atoms. The insulator's edges are medians over 6 cells of the glass alone, which PET-MAD quenched and r²SCAN relaxed. They are from PBE0 with 1/ε∞ of exact exchange, in one snapshot of PET-MAD's zero-point and 300 K vibrations. The channel's edges are HSE06's at r²SCAN's lattice, with the valence edge raised as spin–orbit coupling raises r²SCAN's. The code is our DFT code, but for the channel's lattice and spin–orbit shift and the glass's ε∞, which are VASP's.", "check_against_measurements": {"summary": "This method failed its check, against internal photoemission from one group on 12 channels and photoemission from seven groups on silicon. Between channels, a change in the insulator's conduction edge over the channel's valence edge was 0.68 eV off (root mean square), where 0.5 was allowed and predicting no change gives 0.70. A change of insulator was 0.69 eV off for electrons, against 0.64, and 0.87 for holes, against 0.92. Without silica, both were about twice as far off as predicting no change. Against internal photoemission, the conduction edges of insulators other than silica lay 0.5 eV too low on silicon, on average, and 0.5 eV too high on germanium. Barriers for holes were 0.7 eV too high on average, and Al₂O₃'s and HfO₂'s on silicon 0.9 to 2.3 eV too high. Nine of the alloy channels weren't compared, SiGe among them. The channel's gap, which the barrier for electrons subtracts, is unchecked, as are the density, the permittivity and the bonds.", "properties": {}}, "caveats": ["The potential feels no long-range field, and it sets where the ions near the interface end up, and so the interface's dipole. Melting eight pairs again in r²SCAN moved their mean barriers by up to 0.7 eV, and the standard errors leave that out.", "A stack has a gap if r²SCAN gives it over 0.3 eV at its one k-point. The others are averaged in, and the mean is unsound if they are the majority.", "By our own rule, a cell is partly crystallised if its cations' strongest Bragg peak is over half a perfect crystal's. Glassy ones have 0.15 to 0.4 of it, and some lie between.", "The hybrid's gaps of these glasses can miss those of real films by about 2 eV either way. Silica's is 9.9 eV against a measured 8.9 (Afanas'ev and Stesmans, 2000)."], "this_stack": {"electron_barrier_ev": 1.26, "hole_barrier_ev": 3.796, "r2scan_gap_at_one_k_point_ev": 1.074}, "mean_of_all_stacks": {"electron_barrier_ev": 1.323, "hole_barrier_ev": 3.733, "percent_with_a_gap": 100.0}, "partly_crystallised": false, "strongest_bragg_peak_of_the_cations": 0.193, "mean_atom_of_the_channel_faces": {"bonds_to_insulator_anions": 2.0, "bonds_to_insulator_cations": 0.0, "bonds_along_the_face": 0.0, "share_with_under_four_bonds": 0.125}, "largest_force_left_ev_angstrom": 0.278, "quench_ps": 13.8, "structure_from_learned_potential": {"lattice_angstrom": [[12.272, 0.0, 0.0], [0.0, 12.272, 0.0], [0.0, 0.0, 34.384]], "sites_fractional": [["Ga", 0.0332, 0.0272, 0.4481], ["Ga", 0.2318, 0.2065, 0.4459], ["Ga", 0.9745, 0.4708, 0.4346], ["Ga", 0.2769, 0.7797, 0.4366], ["Ga", 0.468, 0.9632, 0.4469], ["Ga", 0.7764, 0.2736, 0.4447], ["Ga", 0.4851, 0.4802, 0.4504], ["Ga", 0.8132, 0.7191, 0.4679], ["Sb", 0.136, 0.3652, 0.4013], ["Sb", 0.3768, 0.1145, 0.3996], ["Sb", 0.1247, 0.8855, 0.3986], ["Sb", 0.3905, 0.627, 0.4017], ["Sb", 0.6209, 0.3708, 0.4022], ["Sb", 0.8799, 0.1237, 0.4039], ["Sb", 0.639, 0.8666, 0.4114], ["Sb", 0.8647, 0.6251, 0.4004], ["Ga", 0.0012, 0.2491, 0.3575], ["Ga", 0.2504, 0.0018, 0.3543], ["Ga", 0.0006, 0.7534, 0.3574], ["Ga", 0.2564, 0.5037, 0.3585], ["Ga", 0.4978, 0.2469, 0.3568], ["Ga", 0.744, 0.9958, 0.3611], ["Ga", 0.5142, 0.7591, 0.3598], ["Ga", 0.7393, 0.4957, 0.3563], ["Sb", 0.125, 0.125, 0.3123], ["Sb", 0.375, 0.375, 0.3123], ["Sb", 0.125, 0.625, 0.3123], ["Sb", 0.375, 0.875, 0.3123], ["Sb", 0.625, 0.125, 0.3123], ["Sb", 0.875, 0.375, 0.3123], ["Sb", 0.625, 0.625, 0.3123], ["Sb", 0.875, 0.875, 0.3123], ["Ga", 0.0, 0.0, 0.2677], ["Ga", 0.25, 0.25, 0.2677], ["Ga", 0.0, 0.5, 0.2677], ["Ga", 0.25, 0.75, 0.2677], ["Ga", 0.5, 0.0, 0.2677], ["Ga", 0.75, 0.25, 0.2677], ["Ga", 0.5, 0.5, 0.2677], ["Ga", 0.75, 0.75, 0.2677], ["Sb", 0.125, 0.375, 0.2231], ["Sb", 0.375, 0.125, 0.2231], ["Sb", 0.125, 0.875, 0.2231], ["Sb", 0.375, 0.625, 0.2231], ["Sb", 0.625, 0.375, 0.2231], ["Sb", 0.875, 0.125, 0.2231], ["Sb", 0.625, 0.875, 0.2231], ["Sb", 0.875, 0.625, 0.2231], ["Ga", 0.0, 0.25, 0.1785], ["Ga", 0.25, 0.0, 0.1785], ["Ga", 0.0, 0.75, 0.1785], ["Ga", 0.25, 0.5, 0.1785], ["Ga", 0.5, 0.25, 0.1785], ["Ga", 0.75, 0.0, 0.1785], ["Ga", 0.5, 0.75, 0.1785], ["Ga", 0.75, 0.5, 0.1785], ["Sb", 0.125, 0.125, 0.1338], ["Sb", 0.375, 0.375, 0.1338], ["Sb", 0.125, 0.625, 0.1338], ["Sb", 0.375, 0.875, 0.1338], ["Sb", 0.625, 0.125, 0.1338], ["Sb", 0.875, 0.375, 0.1338], ["Sb", 0.625, 0.625, 0.1338], ["Sb", 0.875, 0.875, 0.1338], ["Ga", 0.0013, 0.0032, 0.0896], ["Ga", 0.2429, 0.2593, 0.0897], ["Ga", 0.9981, 0.4968, 0.0865], ["Ga", 0.2542, 0.7529, 0.0886], ["Ga", 0.5002, 0.9973, 0.089], ["Ga", 0.7447, 0.2588, 0.0892], ["Ga", 0.4909, 0.5076, 0.0865], ["Ga", 0.7499, 0.7477, 0.0914], ["Sb", 0.1298, 0.3835, 0.0396], ["Sb", 0.3657, 0.1257, 0.0496], ["Sb", 0.1415, 0.8955, 0.0461], ["Sb", 0.3795, 0.6459, 0.0403], ["Sb", 0.6301, 0.3929, 0.0426], ["Sb", 0.8721, 0.1293, 0.048], ["Sb", 0.6292, 0.8665, 0.0458], ["Sb", 0.8699, 0.6334, 0.0438], ["Ga", 0.0049, 0.2362, 0.0014], ["Ga", 0.212, 0.0642, 0.9945], ["Ga", 0.0145, 0.7633, 0.0094], ["Ga", 0.208, 0.574, 0.0002], ["Ga", 0.5117, 0.2382, 0.0125], ["Ga", 0.8008, 0.955, 0.0091], ["Ga", 0.522, 0.7707, 0.9857], ["Ga", 0.7151, 0.5579, 0.9946], ["Ta", 0.989, 0.8771, 0.5359], ["O", 0.3477, 0.6052, 0.8808], ["O", 0.257, 0.522, 0.9529], ["O", 0.1581, 0.2081, 0.8191], ["O", 0.9582, 0.4418, 0.559], ["O", 0.1186, 0.5838, 0.8943], ["Ta", 0.8308, 0.8261, 0.8682], ["O", 0.421, 0.3173, 0.698], ["O", 0.34, 0.6666, 0.7174], ["Ta", 0.7459, 0.037, 0.8005], ["O", 0.8884, 0.3664, 0.464], ["O", 0.5879, 0.1311, 0.9842], ["O", 0.99, 0.6297, 0.6598], ["O", 0.1558, 0.658, 0.7734], ["O", 0.3998, 0.7641, 0.9514], ["O", 0.9403, 0.4314, 0.8848], ["Ta", 0.1368, 0.573, 0.6567], ["Ta", 0.733, 0.4606, 0.7315], ["O", 0.2664, 0.9878, 0.8535], ["O", 0.4336, 0.2522, 0.7763], ["Ta", 0.5663, 0.3514, 0.665], ["Ta", 0.4176, 0.0388, 0.8615], ["O", 0.8126, 0.5419, 0.6931], ["O", 0.571, 0.8953, 0.9566], ["O", 0.9475, 0.3068, 0.9588], ["O", 0.7593, 0.5404, 0.9439], ["O", 0.3086, 0.3498, 0.9081], ["O", 0.943, 0.7344, 0.495], ["O", 0.9931, 0.5888, 0.8172], ["Ta", 0.0848, 0.6513, 0.5036], ["Ta", 0.576, 0.2467, 0.7943], ["O", 0.7161, 0.7261, 0.5079], ["O", 0.7236, 0.3939, 0.5611], ["Ta", 0.4139, 0.1561, 0.5217], ["O", 0.532, 0.6698, 0.8917], ["O", 0.7862, 0.7295, 0.6437], ["Ta", 0.6755, 0.6358, 0.912], ["Ta", 0.9847, 0.5684, 0.8703], ["O", 0.6715, 0.0919, 0.8976], ["O", 0.2616, 0.3248, 0.5636], ["O", 0.3291, 0.1754, 0.8733], ["O", 0.7492, 0.9448, 0.8442], ["O", 0.9096, 0.7019, 0.7492], ["O", 0.0906, 0.759, 0.5444], ["O", 0.0748, 0.7984, 0.8366], ["O", 0.3893, 0.5877, 0.7906], ["Ta", 0.0234, 0.7292, 0.7894], ["O", 0.8366, 0.3469, 0.7348], ["O", 0.889, 0.0619, 0.7898], ["O", 0.5996, 0.4643, 0.7004], ["O", 0.2567, 0.5378, 0.6193], ["O", 0.5071, 0.001, 0.7195], ["O", 0.006, 0.5255, 0.4841], ["O", 0.325, 0.0872, 0.5546], ["O", 0.2819, 0.4168, 0.7569], ["O", 0.129, 0.3473, 0.5054], ["O", 0.6369, 0.3546, 0.7631], ["O", 0.3028, 0.1185, 0.7419], ["O", 0.1764, 0.5317, 0.7046], ["O", 0.1886, 0.2649, 0.7041], ["Ta", 0.9776, 0.3644, 0.5144], ["O", 0.4841, 0.0582, 0.4901], ["O", 0.4153, 0.8286, 0.6626], ["O", 0.772, 0.2948, 0.8996], ["O", 0.4195, 0.2956, 0.9756], ["Ta", 0.6284, 0.3473, 0.5251], ["Ta", 0.7509, 0.7541, 0.7704], ["O", 0.9742, 0.953, 0.4894], ["O", 0.6258, 0.7798, 0.5896], ["La", 0.1334, 0.1524, 0.5497], ["O", 0.5739, 0.4597, 0.4945], ["Ta", 0.8654, 0.6948, 0.686], ["Ta", 0.2081, 0.2766, 0.8646], ["O", 0.8979, 0.683, 0.8854], ["O", 0.1706, 0.7039, 0.4658], ["O", 0.9591, 0.2262, 0.5311], ["O", 0.4522, 0.8882, 0.8763], ["Ta", 0.3191, 0.2815, 0.7336], ["Ta", 0.2955, 0.797, 0.6901], ["O", 0.7032, 0.2573, 0.4916], ["O", 0.6354, 0.7294, 0.8025], ["O", 0.9212, 0.9069, 0.8981], ["O", 0.1781, 0.9125, 0.6873], ["O", 0.0053, 0.2252, 0.7659], ["Ta", 0.0434, 0.9284, 0.7109], ["Ta", 0.2787, 0.5742, 0.7557], ["O", 0.2042, 0.4245, 0.8514], ["Ta", 0.6218, 0.0328, 0.9456], ["O", 0.4305, 0.9935, 0.805], ["O", 0.9982, 0.0709, 0.7109], ["La", 0.5704, 0.5565, 0.8196], ["O", 0.8654, 0.7766, 0.8143], ["O", 0.1332, 0.1191, 0.471], ["Ta", 0.643, 0.0802, 0.7052], ["Ta", 0.3974, 0.7569, 0.8987], ["O", 0.631, 0.11, 0.7654], ["Ta", 0.3879, 0.221, 0.9306], ["O", 0.2694, 0.3257, 0.638], ["O", 0.0943, 0.2636, 0.898], ["O", 0.7872, 0.1328, 0.7143], ["O", 0.3189, 0.873, 0.7413], ["O", 0.2487, 0.7986, 0.8877], ["Ta", 0.0125, 0.1454, 0.8149], ["O", 0.5338, 0.2718, 0.911], ["Ta", 0.1222, 0.293, 0.6533], ["O", 0.8556, 0.8509, 0.5629], ["Ta", 0.3364, 0.419, 0.6016], ["O", 0.3624, 0.8716, 0.4631], ["Ta", 0.2538, 0.5047, 0.9003], ["O", 0.4804, 0.4012, 0.623], ["O", 0.7013, 0.5589, 0.8674], ["O", 0.9397, 0.8409, 0.688], ["O", 0.0606, 0.0947, 0.9801], ["Ta", 0.1472, 0.9076, 0.869], ["O", 0.9322, 0.8897, 0.984], ["O", 0.972, 0.2747, 0.6767], ["O", 0.0579, 0.981, 0.5635], ["O", 0.2796, 0.1308, 0.9534], ["O", 0.2001, 0.7162, 0.6576], ["O", 0.0547, 0.8668, 0.7605], ["O", 0.3166, 0.2423, 0.4921], ["O", 0.7222, 0.783, 0.9028], ["O", 0.7977, 0.6091, 0.5782], ["Ta", 0.2728, 0.4226, 0.5165], ["La", 0.612, 0.8058, 0.6566], ["Ta", 0.9178, 0.2148, 0.7215], ["O", 0.5157, 0.2544, 0.546], ["O", 0.4642, 0.0729, 0.9163], ["O", 0.9241, 0.1236, 0.9181], ["O", 0.7011, 0.3568, 0.6434], ["O", 0.9365, 0.2256, 0.849], ["O", 0.1888, 0.5495, 0.5252], ["Ta", 0.7463, 0.7395, 0.5617], ["O", 0.0688, 0.4341, 0.6374], ["O", 0.3832, 0.477, 0.551], ["O", 0.1066, 0.9572, 0.9206], ["Ta", 0.39, 0.0005, 0.7536], ["O", 0.7749, 0.0076, 0.959], ["O", 0.5876, 0.3456, 0.838], ["Ta", 0.9708, 0.9996, 0.943], ["O", 0.0559, 0.0165, 0.8409], ["O", 0.7168, 0.179, 0.8251], ["Ta", 0.9264, 0.2815, 0.9062], ["O", 0.6102, 0.6553, 0.9695], ["O", 0.722, 0.7397, 0.7158], ["O", 0.5855, 0.1967, 0.6782], ["O", 0.5252, 0.1414, 0.8425], ["La", 0.8475, 0.4579, 0.6124], ["O", 0.7298, 0.91, 0.7662], ["O", 0.6755, 0.9741, 0.6701], ["O", 0.0984, 0.6636, 0.9851], ["O", 0.1005, 0.1921, 0.616], ["O", 0.7274, 0.5656, 0.7701], ["Ta", 0.6451, 0.2345, 0.8774], ["O", 0.3496, 0.4438, 0.4703]]}, "structure_after_r2scan": {"lattice_angstrom": [[12.272, 0.0, 0.0], [0.0, 12.272, 0.0], [0.0, 0.0, 34.384]], "sites_fractional": [["Ga", 0.0326, 0.0282, 0.4446], ["Ga", 0.2354, 0.2055, 0.4415], ["Ga", 0.9787, 0.4702, 0.4334], ["Ga", 0.2755, 0.7794, 0.4372], ["Ga", 0.4713, 0.959, 0.445], ["Ga", 0.7679, 0.2763, 0.445], ["Ga", 0.4744, 0.4848, 0.4477], ["Ga", 0.8123, 0.7225, 0.4606], ["Sb", 0.1375, 0.3648, 0.4003], ["Sb", 0.3794, 0.1078, 0.3975], ["Sb", 0.1249, 0.8824, 0.3981], ["Sb", 0.3873, 0.631, 0.4003], ["Sb", 0.614, 0.3708, 0.402], ["Sb", 0.8749, 0.1257, 0.4045], ["Sb", 0.6452, 0.8644, 0.4113], ["Sb", 0.8704, 0.6192, 0.3973], ["Ga", 0.9993, 0.2484, 0.3574], ["Ga", 0.2481, 0.9987, 0.3532], ["Ga", 0.0018, 0.7528, 0.3561], ["Ga", 0.2563, 0.504, 0.3576], ["Ga", 0.4965, 0.2444, 0.3558], ["Ga", 0.7451, 0.9962, 0.3603], ["Ga", 0.516, 0.7593, 0.359], ["Ga", 0.7372, 0.4926, 0.3558], ["Sb", 0.125, 0.125, 0.3123], ["Sb", 0.375, 0.375, 0.3123], ["Sb", 0.125, 0.625, 0.3123], ["Sb", 0.375, 0.875, 0.3123], ["Sb", 0.625, 0.125, 0.3123], ["Sb", 0.875, 0.375, 0.3123], ["Sb", 0.625, 0.625, 0.3123], ["Sb", 0.875, 0.875, 0.3123], ["Ga", 0.0, 0.0, 0.2677], ["Ga", 0.25, 0.25, 0.2677], ["Ga", 0.0, 0.5, 0.2677], ["Ga", 0.25, 0.75, 0.2677], ["Ga", 0.5, 0.0, 0.2677], ["Ga", 0.75, 0.25, 0.2677], ["Ga", 0.5, 0.5, 0.2677], ["Ga", 0.75, 0.75, 0.2677], ["Sb", 0.125, 0.375, 0.2231], ["Sb", 0.375, 0.125, 0.2231], ["Sb", 0.125, 0.875, 0.2231], ["Sb", 0.375, 0.625, 0.2231], ["Sb", 0.625, 0.375, 0.2231], ["Sb", 0.875, 0.125, 0.2231], ["Sb", 0.625, 0.875, 0.2231], ["Sb", 0.875, 0.625, 0.2231], ["Ga", 0.0, 0.25, 0.1785], ["Ga", 0.25, 0.0, 0.1785], ["Ga", 0.0, 0.75, 0.1785], ["Ga", 0.25, 0.5, 0.1785], ["Ga", 0.5, 0.25, 0.1785], ["Ga", 0.75, 0.0, 0.1785], ["Ga", 0.5, 0.75, 0.1785], ["Ga", 0.75, 0.5, 0.1785], ["Sb", 0.125, 0.125, 0.1338], ["Sb", 0.375, 0.375, 0.1338], ["Sb", 0.125, 0.625, 0.1338], ["Sb", 0.375, 0.875, 0.1338], ["Sb", 0.625, 0.125, 0.1338], ["Sb", 0.875, 0.375, 0.1338], ["Sb", 0.625, 0.625, 0.1338], ["Sb", 0.875, 0.875, 0.1338], ["Ga", 0.0029, 0.0004, 0.0903], ["Ga", 0.2417, 0.259, 0.0909], ["Ga", 0.9968, 0.4952, 0.0868], ["Ga", 0.2551, 0.7525, 0.0889], ["Ga", 0.5048, 0.9939, 0.0893], ["Ga", 0.7449, 0.2576, 0.0891], ["Ga", 0.496, 0.5039, 0.0874], ["Ga", 0.7488, 0.749, 0.0916], ["Sb", 0.125, 0.3756, 0.0398], ["Sb", 0.3648, 0.1244, 0.0518], ["Sb", 0.1394, 0.89, 0.0446], ["Sb", 0.3793, 0.6379, 0.0416], ["Sb", 0.6275, 0.3877, 0.0407], ["Sb", 0.8711, 0.1227, 0.0486], ["Sb", 0.627, 0.8613, 0.0448], ["Sb", 0.8634, 0.6272, 0.044], ["Ga", 0.0021, 0.2262, 0.002], ["Ga", 0.2201, 0.0584, 0.998], ["Ga", 0.0194, 0.7424, 0.0125], ["Ga", 0.2108, 0.5548, 0.0042], ["Ga", 0.4929, 0.2461, 0.011], ["Ga", 0.7931, 0.958, 0.0078], ["Ga", 0.5043, 0.7535, 0.987], ["Ga", 0.7114, 0.5502, 0.9946], ["Ta", 0.9858, 0.8722, 0.5325], ["O", 0.3535, 0.5907, 0.8834], ["O", 0.268, 0.507, 0.9571], ["O", 0.1551, 0.2006, 0.8209], ["O", 0.936, 0.4069, 0.5573], ["O", 0.1213, 0.5776, 0.9034], ["Ta", 0.8752, 0.7883, 0.8657], ["O", 0.4211, 0.2879, 0.6956], ["O", 0.3422, 0.6303, 0.7196], ["Ta", 0.76, 0.0019, 0.7999], ["O", 0.8894, 0.3629, 0.4595], ["O", 0.5399, 0.1314, 0.9779], ["O", 0.9942, 0.5933, 0.6592], ["O", 0.1578, 0.6243, 0.7733], ["O", 0.375, 0.7518, 0.9523], ["O", 0.9441, 0.3979, 0.8869], ["Ta", 0.1411, 0.5378, 0.6566], ["Ta", 0.7387, 0.4173, 0.731], ["O", 0.25, 0.9757, 0.8522], ["O", 0.44, 0.1992, 0.7687], ["Ta", 0.5691, 0.3234, 0.6629], ["Ta", 0.398, 0.0247, 0.8603], ["O", 0.8219, 0.5004, 0.6943], ["O", 0.5429, 0.8822, 0.9593], ["O", 0.937, 0.2791, 0.9576], ["O", 0.7594, 0.5382, 0.9441], ["O", 0.3039, 0.3409, 0.9056], ["O", 0.9399, 0.7343, 0.4905], ["O", 0.0059, 0.5506, 0.8168], ["Ta", 0.081, 0.6457, 0.5024], ["Ta", 0.5781, 0.2006, 0.7909], ["O", 0.7114, 0.7172, 0.4997], ["O", 0.6886, 0.4252, 0.5644], ["Ta", 0.4148, 0.1542, 0.5173], ["O", 0.533, 0.694, 0.8992], ["O", 0.784, 0.6667, 0.6426], ["Ta", 0.673, 0.6318, 0.9129], ["Ta", 0.0102, 0.5247, 0.8704], ["O", 0.6479, 0.0614, 0.896], ["O", 0.2621, 0.3078, 0.5588], ["O", 0.318, 0.1666, 0.8747], ["O", 0.8019, 0.9161, 0.8428], ["O", 0.9128, 0.6577, 0.7474], ["O", 0.0809, 0.7504, 0.5435], ["O", 0.0418, 0.7746, 0.8368], ["O", 0.3844, 0.5391, 0.7913], ["Ta", 0.0181, 0.6889, 0.7883], ["O", 0.8418, 0.3034, 0.7343], ["O", 0.8889, 0.0544, 0.7817], ["O", 0.6049, 0.4315, 0.7005], ["O", 0.2587, 0.5073, 0.6187], ["O", 0.497, 0.9964, 0.7183], ["O", 0.0012, 0.5191, 0.4846], ["O", 0.3241, 0.0782, 0.5477], ["O", 0.2784, 0.3743, 0.7567], ["O", 0.1253, 0.3419, 0.5039], ["O", 0.6398, 0.3099, 0.7598], ["O", 0.2805, 0.0871, 0.7427], ["O", 0.1809, 0.493, 0.7044], ["O", 0.1945, 0.2298, 0.6975], ["Ta", 0.9719, 0.3494, 0.5101], ["O", 0.4911, 0.0614, 0.4858], ["O", 0.4237, 0.7849, 0.6629], ["O", 0.7664, 0.2604, 0.8979], ["O", 0.4099, 0.3076, 0.9723], ["Ta", 0.614, 0.363, 0.525], ["Ta", 0.7468, 0.7132, 0.7692], ["O", 0.9824, 0.9527, 0.487], ["O", 0.6366, 0.754, 0.5859], ["La", 0.1336, 0.136, 0.5421], ["O", 0.5596, 0.4686, 0.4921], ["Ta", 0.8687, 0.6528, 0.686], ["Ta", 0.1947, 0.2643, 0.8683], ["O", 0.9144, 0.637, 0.8818], ["O", 0.1706, 0.6977, 0.4656], ["O", 0.9595, 0.2057, 0.5196], ["O", 0.4332, 0.88, 0.8768], ["Ta", 0.3167, 0.2457, 0.7299], ["Ta", 0.3037, 0.761, 0.6916], ["O", 0.7088, 0.2818, 0.4951], ["O", 0.6211, 0.686, 0.7946], ["O", 0.9714, 0.87, 0.8979], ["O", 0.1833, 0.8735, 0.687], ["O", 0.0235, 0.1964, 0.7612], ["Ta", 0.046, 0.8857, 0.7089], ["Ta", 0.2749, 0.5346, 0.7555], ["O", 0.1622, 0.4182, 0.861], ["Ta", 0.5901, 0.0196, 0.9462], ["O", 0.4198, 0.9725, 0.8047], ["O", 0.0003, 0.0269, 0.7105], ["La", 0.5699, 0.509, 0.8149], ["O", 0.8584, 0.7227, 0.8121], ["O", 0.1391, 0.1146, 0.4663], ["Ta", 0.6425, 0.0512, 0.702], ["Ta", 0.3879, 0.7456, 0.9001], ["O", 0.6439, 0.0705, 0.7628], ["Ta", 0.3869, 0.2123, 0.9311], ["O", 0.271, 0.2908, 0.6323], ["O", 0.0887, 0.2253, 0.9014], ["O", 0.7892, 0.0974, 0.7081], ["O", 0.3289, 0.8442, 0.7402], ["O", 0.2351, 0.7793, 0.8812], ["Ta", 0.017, 0.1272, 0.8118], ["O", 0.5289, 0.2579, 0.9075], ["Ta", 0.1221, 0.2601, 0.6478], ["O", 0.8451, 0.8556, 0.5559], ["Ta", 0.3392, 0.3916, 0.599], ["O", 0.3655, 0.8697, 0.4627], ["Ta", 0.2542, 0.4963, 0.9053], ["O", 0.4816, 0.378, 0.6222], ["O", 0.6613, 0.5394, 0.8711], ["O", 0.9403, 0.7989, 0.6857], ["O", 0.0681, 0.0878, 0.9808], ["Ta", 0.1335, 0.8888, 0.8699], ["O", 0.9231, 0.8959, 0.9806], ["O", 0.9798, 0.2305, 0.6757], ["O", 0.0574, 0.9701, 0.5618], ["O", 0.2792, 0.1305, 0.9566], ["O", 0.2046, 0.6796, 0.6602], ["O", 0.0553, 0.8233, 0.7583], ["O", 0.3199, 0.2408, 0.4872], ["O", 0.7547, 0.759, 0.8979], ["O", 0.8302, 0.6156, 0.5665], ["Ta", 0.2672, 0.418, 0.5148], ["La", 0.6158, 0.7658, 0.6516], ["Ta", 0.9239, 0.1724, 0.7199], ["O", 0.5109, 0.2552, 0.5429], ["O", 0.4433, 0.0599, 0.9144], ["O", 0.919, 0.0884, 0.9183], ["O", 0.7017, 0.3388, 0.6405], ["O", 0.935, 0.1999, 0.8472], ["O", 0.1838, 0.5441, 0.5255], ["Ta", 0.7516, 0.7327, 0.5522], ["O", 0.0716, 0.4023, 0.6355], ["O", 0.3819, 0.4627, 0.55], ["O", 0.1363, 0.955, 0.9211], ["Ta", 0.3826, 0.9808, 0.7531], ["O", 0.7333, 0.0128, 0.9638], ["O", 0.5953, 0.3106, 0.8327], ["Ta", 0.9979, 0.9859, 0.9443], ["O", 0.0525, 0.993, 0.8337], ["O", 0.7107, 0.1331, 0.8257], ["Ta", 0.9185, 0.249, 0.9055], ["O", 0.6065, 0.6477, 0.9695], ["O", 0.7265, 0.705, 0.714], ["O", 0.5915, 0.1686, 0.6732], ["O", 0.5111, 0.1246, 0.8403], ["La", 0.832, 0.4633, 0.6081], ["O", 0.7383, 0.8696, 0.7689], ["O", 0.6655, 0.9356, 0.6701], ["O", 0.1025, 0.6442, 0.9886], ["O", 0.0954, 0.1677, 0.6086], ["O", 0.7336, 0.5213, 0.77], ["Ta", 0.6364, 0.2038, 0.8754], ["O", 0.3392, 0.447, 0.4684]]}, "definitions": "The barrier for holes is the channel's valence edge less the insulator's, and that for electrons is the insulator's conduction edge less the channel's. By our own rule, the glass's valence edge passes over one filled level for every 20 anions, which in oxides usually puts it 0.2 to 0.7 eV under the highest, and with nitrogen can put it further. Its conduction edge passes over up to as many empty levels that are spread over fewer than ten atoms.", "run_times": ["r²SCAN and HSE06 on the channel's crystal in our DFT code (8 atoms): 64 s on 16 vCPUs (AMD EPYC).", "melt, quench and vibrations of the glass with PET-MAD, 6 runs (102 atoms): 1,970 to 2,643 s each on 4 vCPUs (AMD EPYC).", "r²SCAN relaxation of the glass in our DFT code, 6 runs (102 atoms): 142 to 890 s each on 16 vCPUs (AMD EPYC, Intel Xeon).", "levels of the glass in our DFT code, once with HSE06 and twice with dielectric-dependent PBE0, 6 runs (102 atoms): 246 to 553 s each on 16 vCPUs (AMD EPYC).", "melt and quench of the insulator on the channel with PET-MAD, 10 runs (243 atoms): 782 to 2,846 s each on 16 vCPUs (AMD EPYC, Intel Xeon).", "r²SCAN relaxation of the stack in our DFT code, 10 runs (243 atoms): 350 to 1,229 s each on 16 vCPUs (AMD EPYC, Intel Xeon)."]}